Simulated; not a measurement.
{"series": "A molecule breaks one of a surface atom's bonds (the etchant: H₂O; the proton's relay: none; the surface: Ge(110), with one H on each top Ge atom; the site: 1; the atom's end groups at first: (OH); the kind of bond: one to the solid; the earlier steps' gas: H₂O)", "what_changes": "the number of earlier steps on that atom, and where an atom has unlike bonds the one that breaks", "about": "These values are gathered from the members' own records, and the series may have further members that aren't given here. A pair of members is compared in the methods that have both. The methods disagree on it if two put it in opposite orders, each by more than any stated margin, and it's otherwise too close to tell if one is within that margin. Signs are counted likewise. A percentage is null where the mean size is within the margin. Agreement between methods doesn't show that they're right.", "quantities": [{"quantity": "the barrier from the lowest earlier minimum on the surface to the saddle, in eV", "methods_and_checks": ["Plane-wave PAW DFT on slabs in VASP 6.6.1, with no zero-point terms. A learned potential proposed the structures, r²SCAN+rVV10 converged them, and any other method is a single point on those. Where 17 saddles from the same search were set against experiments, mostly for small molecules on silicon and metals, r²SCAN+rVV10's energy from the gas was off by 0.38 eV on average (70% of their mean size), and too low in 16. Against seven measured activation energies of eliminations from silanes, halodisilanes and germanes in the gas, r²SCAN+rVV10 with zero-point terms was off by 0.18 eV on average (8%), and missed our mark on the changes between like reactions (0.28 eV off, or about 100% of their mean size). On those molecules ωB97M-V (7%) and CCSD(T) (5%) met our marks. The highest step of one atom's removal didn't predict the measured activation energies of eight whole etches of Si and SiO₂, and missed our mark. Three of those, all by halogens or their atoms, had a stage for which no path to a stable product was found, and the other five were off by 0.8 eV on average (about 80%). These checks, and any counts of repeated searches, are from calculations in our DFT code, another code. The quickest 26 of 28 steps that were searched afresh in both codes had the same sort of outcome, though in one a search found only a part of the path. Their r²SCAN+rVV10 barriers and other energies differed by a mean 0.018 eV (under 2%), and by at most 0.05 eV but for two reaction energies (0.13 and 0.28 eV), whose searches probably found different products. The other 2 weren't compared. RPBE has no dispersion term, so can put a state that dispersion binds, as it does a large adsorbed molecule, far too high. The methods' agreement is therefore also counted without it. A value “on a cluster” is a hybrid's on the slab, corrected to the named method on a cluster that is cut from it, and so isn't independent of that hybrid's."]}, {"quantity": "the largest rise on the whole way from the reactants to the products, any desorption included, in eV", "methods_and_checks": ["Plane-wave PAW DFT on slabs in VASP 6.6.1, with no zero-point terms. A learned potential proposed the structures, r²SCAN+rVV10 converged them, and any other method is a single point on those. Where 17 saddles from the same search were set against experiments, mostly for small molecules on silicon and metals, r²SCAN+rVV10's energy from the gas was off by 0.38 eV on average (70% of their mean size), and too low in 16. Against seven measured activation energies of eliminations from silanes, halodisilanes and germanes in the gas, r²SCAN+rVV10 with zero-point terms was off by 0.18 eV on average (8%), and missed our mark on the changes between like reactions (0.28 eV off, or about 100% of their mean size). On those molecules ωB97M-V (7%) and CCSD(T) (5%) met our marks. The highest step of one atom's removal didn't predict the measured activation energies of eight whole etches of Si and SiO₂, and missed our mark. Three of those, all by halogens or their atoms, had a stage for which no path to a stable product was found, and the other five were off by 0.8 eV on average (about 80%). These checks, and any counts of repeated searches, are from calculations in our DFT code, another code. The quickest 26 of 28 steps that were searched afresh in both codes had the same sort of outcome, though in one a search found only a part of the path. Their r²SCAN+rVV10 barriers and other energies differed by a mean 0.018 eV (under 2%), and by at most 0.05 eV but for two reaction energies (0.13 and 0.28 eV), whose searches probably found different products. The other 2 weren't compared. RPBE has no dispersion term, so can put a state that dispersion binds, as it does a large adsorbed molecule, far too high. The methods' agreement is therefore also counted without it. A value “on a cluster” is a hybrid's on the slab, corrected to the named method on a cluster that is cut from it, and so isn't independent of that hybrid's."]}, {"quantity": "the saddle's energy from the gas, in eV", "methods_and_checks": ["Plane-wave PAW DFT on slabs in VASP 6.6.1, with no zero-point terms. A learned potential proposed the structures, r²SCAN+rVV10 converged them, and any other method is a single point on those. Where 17 saddles from the same search were set against experiments, mostly for small molecules on silicon and metals, r²SCAN+rVV10's energy from the gas was off by 0.38 eV on average (70% of their mean size), and too low in 16. Against seven measured activation energies of eliminations from silanes, halodisilanes and germanes in the gas, r²SCAN+rVV10 with zero-point terms was off by 0.18 eV on average (8%), and missed our mark on the changes between like reactions (0.28 eV off, or about 100% of their mean size). On those molecules ωB97M-V (7%) and CCSD(T) (5%) met our marks. The highest step of one atom's removal didn't predict the measured activation energies of eight whole etches of Si and SiO₂, and missed our mark. Three of those, all by halogens or their atoms, had a stage for which no path to a stable product was found, and the other five were off by 0.8 eV on average (about 80%). These checks, and any counts of repeated searches, are from calculations in our DFT code, another code. The quickest 26 of 28 steps that were searched afresh in both codes had the same sort of outcome, though in one a search found only a part of the path. Their r²SCAN+rVV10 barriers and other energies differed by a mean 0.018 eV (under 2%), and by at most 0.05 eV but for two reaction energies (0.13 and 0.28 eV), whose searches probably found different products. The other 2 weren't compared. RPBE has no dispersion term, so can put a state that dispersion binds, as it does a large adsorbed molecule, far too high. The methods' agreement is therefore also counted without it. A value “on a cluster” is a hybrid's on the slab, corrected to the named method on a cluster that is cut from it, and so isn't independent of that hybrid's."]}, {"quantity": "the adsorption energy, in eV", "methods_and_checks": ["Plane-wave PAW DFT on slabs in VASP 6.6.1, with no zero-point terms. A learned potential proposed the structures, r²SCAN+rVV10 converged them, and any other method is a single point on those. Where 17 saddles from the same search were set against experiments, mostly for small molecules on silicon and metals, r²SCAN+rVV10's energy from the gas was off by 0.38 eV on average (70% of their mean size), and too low in 16. Against seven measured activation energies of eliminations from silanes, halodisilanes and germanes in the gas, r²SCAN+rVV10 with zero-point terms was off by 0.18 eV on average (8%), and missed our mark on the changes between like reactions (0.28 eV off, or about 100% of their mean size). On those molecules ωB97M-V (7%) and CCSD(T) (5%) met our marks. The highest step of one atom's removal didn't predict the measured activation energies of eight whole etches of Si and SiO₂, and missed our mark. Three of those, all by halogens or their atoms, had a stage for which no path to a stable product was found, and the other five were off by 0.8 eV on average (about 80%). These checks, and any counts of repeated searches, are from calculations in our DFT code, another code. The quickest 26 of 28 steps that were searched afresh in both codes had the same sort of outcome, though in one a search found only a part of the path. Their r²SCAN+rVV10 barriers and other energies differed by a mean 0.018 eV (under 2%), and by at most 0.05 eV but for two reaction energies (0.13 and 0.28 eV), whose searches probably found different products. The other 2 weren't compared. RPBE has no dispersion term, so can put a state that dispersion binds, as it does a large adsorbed molecule, far too high. The methods' agreement is therefore also counted without it. A value “on a cluster” is a hybrid's on the slab, corrected to the named method on a cluster that is cut from it, and so isn't independent of that hybrid's."], "members": [{"member": "0, (*Ge)(*GeH)₂Ge(OH), bond to *Ge (a back bond)", "note": "Its own record lists a doubt.", "r²SCAN+rVV10": -0.37, "HSE06-D3(BJ)": -0.34, "rev-vdW-DF2": -0.35, "RPBE": -0.11, "ωB97M-V on a cluster": -0.35}, {"member": "0, (*Ge)(*GeH)₂Ge(OH), bond to *GeH (a chain bond)", "r²SCAN+rVV10": -0.37, "HSE06-D3(BJ)": -0.34, "rev-vdW-DF2": -0.35, "RPBE": -0.11, "ωB97M-V on a cluster": -0.35}, {"member": "1, (*Ge)(*GeH)Ge(OH)₂, bond to *Ge (a back bond)", "note": "Earlier steps pressed their atoms into a tight place, and the value includes the relief of any strain there.", "r²SCAN+rVV10": -0.48, "HSE06-D3(BJ)": -0.45, "rev-vdW-DF2": -0.45, "RPBE": -0.16, "ωB97M-V on a cluster": -0.44}, {"member": "1, (*Ge)(*GeH)Ge(OH)₂, bond to *GeH (a chain bond)", "note": "Earlier steps pressed their atoms into a tight place, and the value includes the relief of any strain there.", "r²SCAN+rVV10": -0.49, "HSE06-D3(BJ)": -0.46, "rev-vdW-DF2": -0.45, "RPBE": -0.18, "ωB97M-V on a cluster": -0.44}, {"member": "2, (*Ge)Ge(OH)₃, bond to *Ge (a back bond)", "note": "Its own record lists a doubt. Earlier steps left its group in a pit, and the value includes the relief of any strain there.", "r²SCAN+rVV10": -0.51, "HSE06-D3(BJ)": -0.47, "rev-vdW-DF2": -0.46, "RPBE": -0.17, "ωB97M-V on a cluster": -0.45}], "agreement": {"margin": 0.03, "all methods but RPBE and ωB97M-V on a cluster": {"on_each_member's_sign": {"agree": 5, "disagree": 0}, "on_each_pair's_order": {"agree": 6, "disagree": 0, "too_close_to_tell": 4}}, "all methods": {"on_each_member's_sign": {"agree": 5, "disagree": 0}, "on_each_pair's_order": {"agree": 6, "disagree": 0, "too_close_to_tell": 4}}, "HSE06-D3(BJ) against r²SCAN+rVV10": {"on_each_member's_sign": {"agree": 5, "disagree": 0}, "on_each_pair's_order": {"agree": 6, "disagree": 0, "too_close_to_tell": 4}, "mean_difference": 0.032, "mean_absolute_difference_as_percent_of_the_mean_size": 7.2, "mean_absolute_difference_in_changes_between_members_as_percent_of_their_mean_size": 5.0}, "rev-vdW-DF2 against r²SCAN+rVV10": {"on_each_member's_sign": {"agree": 5, "disagree": 0}, "on_each_pair's_order": {"agree": 6, "disagree": 0, "too_close_to_tell": 4}, "mean_difference": 0.032, "mean_absolute_difference_as_percent_of_the_mean_size": 7.2, "mean_absolute_difference_in_changes_between_members_as_percent_of_their_mean_size": 20.0}, "RPBE against r²SCAN+rVV10": {"on_each_member's_sign": {"agree": 5, "disagree": 0}, "on_each_pair's_order": {"agree": 6, "disagree": 0, "too_close_to_tell": 4}, "mean_difference": 0.298, "mean_absolute_difference_as_percent_of_the_mean_size": 67.1, "mean_absolute_difference_in_changes_between_members_as_percent_of_their_mean_size": 55.0}, "ωB97M-V on a cluster against r²SCAN+rVV10": {"on_each_member's_sign": {"agree": 5, "disagree": 0}, "on_each_pair's_order": {"agree": 6, "disagree": 0, "too_close_to_tell": 4}, "mean_difference": 0.038, "mean_absolute_difference_as_percent_of_the_mean_size": 8.6, "mean_absolute_difference_in_changes_between_members_as_percent_of_their_mean_size": 27.5}}}, {"quantity": "the reaction energy, in eV", "methods_and_checks": ["Plane-wave PAW DFT on slabs in VASP 6.6.1, with no zero-point terms. A learned potential proposed the structures, r²SCAN+rVV10 converged them, and any other method is a single point on those. Where 17 saddles from the same search were set against experiments, mostly for small molecules on silicon and metals, r²SCAN+rVV10's energy from the gas was off by 0.38 eV on average (70% of their mean size), and too low in 16. Against seven measured activation energies of eliminations from silanes, halodisilanes and germanes in the gas, r²SCAN+rVV10 with zero-point terms was off by 0.18 eV on average (8%), and missed our mark on the changes between like reactions (0.28 eV off, or about 100% of their mean size). On those molecules ωB97M-V (7%) and CCSD(T) (5%) met our marks. The highest step of one atom's removal didn't predict the measured activation energies of eight whole etches of Si and SiO₂, and missed our mark. Three of those, all by halogens or their atoms, had a stage for which no path to a stable product was found, and the other five were off by 0.8 eV on average (about 80%). These checks, and any counts of repeated searches, are from calculations in our DFT code, another code. The quickest 26 of 28 steps that were searched afresh in both codes had the same sort of outcome, though in one a search found only a part of the path. Their r²SCAN+rVV10 barriers and other energies differed by a mean 0.018 eV (under 2%), and by at most 0.05 eV but for two reaction energies (0.13 and 0.28 eV), whose searches probably found different products. The other 2 weren't compared. RPBE has no dispersion term, so can put a state that dispersion binds, as it does a large adsorbed molecule, far too high. The methods' agreement is therefore also counted without it. A value “on a cluster” is a hybrid's on the slab, corrected to the named method on a cluster that is cut from it, and so isn't independent of that hybrid's."], "members": [{"member": "0, (*Ge)(*GeH)₂Ge(OH), bond to *Ge (a back bond)", "note": "Its own record lists a doubt.", "r²SCAN+rVV10": 0.3, "HSE06-D3(BJ)": 0.46, "rev-vdW-DF2": 0.31, "RPBE": 0.54, "ωB97M-V on a cluster": 0.35}, {"member": "0, (*Ge)(*GeH)₂Ge(OH), bond to *GeH (a chain bond)", "r²SCAN+rVV10": 0.84, "HSE06-D3(BJ)": 0.98, "rev-vdW-DF2": 0.93, "RPBE": 1.52, "ωB97M-V on a cluster": 0.84}, {"member": "1, (*Ge)(*GeH)Ge(OH)₂, bond to *Ge (a back bond)", "note": "Earlier steps pressed their atoms into a tight place, and the value includes the relief of any strain there.", "r²SCAN+rVV10": -0.39, "HSE06-D3(BJ)": -0.26, "rev-vdW-DF2": -0.35, "RPBE": -0.41, "ωB97M-V on a cluster": -0.45}, {"member": "1, (*Ge)(*GeH)Ge(OH)₂, bond to *GeH (a chain bond)", "note": "Earlier steps pressed their atoms into a tight place, and the value includes the relief of any strain there.", "r²SCAN+rVV10": 0.44, "HSE06-D3(BJ)": 0.58, "rev-vdW-DF2": 0.53, "RPBE": 1.11, "ωB97M-V on a cluster": 0.41}, {"member": "2, (*Ge)Ge(OH)₃, bond to *Ge (a back bond)", "note": "Its own record lists a doubt. Earlier steps left its group in a pit, and the value includes the relief of any strain there.", "r²SCAN+rVV10": -0.73, "HSE06-D3(BJ)": -0.65, "rev-vdW-DF2": -0.69, "RPBE": -1.77, "ωB97M-V on a cluster": -0.79}], "agreement": {"margin": 0.03, "all methods but RPBE and ωB97M-V on a cluster": {"on_each_member's_sign": {"agree": 5, "disagree": 0}, "on_each_pair's_order": {"agree": 10, "disagree": 0}}, "all methods": {"on_each_member's_sign": {"agree": 5, "disagree": 0}, "on_each_pair's_order": {"agree": 10, "disagree": 0}}, "HSE06-D3(BJ) against r²SCAN+rVV10": {"on_each_member's_sign": {"agree": 5, "disagree": 0}, "on_each_pair's_order": {"agree": 10, "disagree": 0}, "mean_difference": 0.13, "mean_absolute_difference_as_percent_of_the_mean_size": 24.1, "mean_absolute_difference_in_changes_between_members_as_percent_of_their_mean_size": 4.3}, "rev-vdW-DF2 against r²SCAN+rVV10": {"on_each_member's_sign": {"agree": 5, "disagree": 0}, "on_each_pair's_order": {"agree": 10, "disagree": 0}, "mean_difference": 0.054, "mean_absolute_difference_as_percent_of_the_mean_size": 10.0, "mean_absolute_difference_in_changes_between_members_as_percent_of_their_mean_size": 5.3}, "RPBE against r²SCAN+rVV10": {"on_each_member's_sign": {"agree": 5, "disagree": 0}, "on_each_pair's_order": {"agree": 10, "disagree": 0}, "mean_difference": 0.106, "mean_absolute_difference_as_percent_of_the_mean_size": 98.1, "mean_absolute_difference_in_changes_between_members_as_percent_of_their_mean_size": 104.0}, "ωB97M-V on a cluster against r²SCAN+rVV10": {"on_each_member's_sign": {"agree": 5, "disagree": 0}, "on_each_pair's_order": {"agree": 10, "disagree": 0}, "mean_difference": -0.02, "mean_absolute_difference_as_percent_of_the_mean_size": 7.4, "mean_absolute_difference_in_changes_between_members_as_percent_of_their_mean_size": 7.1}}}]}